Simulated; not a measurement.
{"series": "on several surfaces: first Hf(NMe₂)₄ dissociates at its bond to NMe₂; and in this step the fragment gives NMe₂ to the face", "what_changes": "the surface", "about": "These values are gathered from the members' own records, and the series may have further members that aren't given here. A pair of members is compared in the methods that have both. The methods disagree on it if two put it in opposite orders, each by more than any stated margin, and it's otherwise too close to tell if one is within that margin. Signs are counted likewise. A percentage is null where the mean size is within the margin. Agreement between methods doesn't show that they're right.", "quantities": [{"quantity": "the barrier from the lowest earlier minimum on the surface to the saddle, in eV", "methods_and_checks": ["Plane-wave PAW DFT on slabs in the DFT code, with no zero-point terms. A learned potential proposed the structures, r²SCAN+rVV10 converged them, and any other method is a single point on those. This sort of step hasn't been checked against measurements. Where 17 of our saddles' energies from the gas were set against experiments, mostly for small molecules on silicon and metals, r²SCAN+rVV10 was off by 0.38 eV on average (70% of their mean size), and too low in 16. On the same structures the error was 0.30 eV (55%) in rev-vdW-DF2, 0.28 eV (51%) in RPBE. RPBE has no dispersion term, so can put a state that dispersion binds, as it does a large adsorbed molecule, far too high. The methods' agreement is therefore also counted without it."], "members": [{"member": "bare Ge(100), with buckled dimers (p(2×2))", "r²SCAN+rVV10": 2.22, "HSE06-D3(BJ)": 2.31, "rev-vdW-DF2": 2.2, "RPBE": 2.36}, {"member": "bare TiN(100)", "note": "Its own record lists a doubt. The program warned of one of its states in rev-vdW-DF2 and RPBE.", "r²SCAN+rVV10": 1.77, "rev-vdW-DF2": 1.71, "RPBE": 1.56}, {"member": "bare amorphous InGaZnO₄", "note": "Its own record lists a doubt. It lies at whichever site of one amorphous patch its own search chose, so a difference from another member can be that of their sites.", "r²SCAN+rVV10": 0.92, "HSE06-D3(BJ)": 0.96, "rev-vdW-DF2": 1.01, "RPBE": 1.08}, {"member": "bare anatase TiO₂(101)", "note": "Its value was withheld."}, {"member": "bare cubic TaN(100), distorted", "note": "Its own record lists a doubt. The program warned of one of its states in rev-vdW-DF2 and RPBE.", "r²SCAN+rVV10": 1.4, "rev-vdW-DF2": 1.29, "RPBE": 1.12}, {"member": "bare monoclinic HfO₂(-111)", "r²SCAN+rVV10": 1.81, "HSE06-D3(BJ)": 1.84, "rev-vdW-DF2": 1.67, "RPBE": 1.6, "ωB97M-V": 1.75}, {"member": "bare monoclinic ZrO₂(-111)", "r²SCAN+rVV10": 1.5, "HSE06-D3(BJ)": 1.47, "rev-vdW-DF2": 1.5, "RPBE": 1.95, "ωB97M-V": 1.56}, {"member": "bare wurtzite ZnO(10-10)", "note": "Its own record lists a doubt.", "r²SCAN+rVV10": 0.15, "HSE06-D3(BJ)": 0.09, "rev-vdW-DF2": 0.11, "RPBE": 0.1}, {"member": "bare β-Si₃N₄(0001)", "note": "Other bonds changed too, so its value isn't this step's."}], "agreement": {"margin": 0.03, "all methods but RPBE": {"on_each_member's_sign": {"agree": 7, "disagree": 0}, "on_each_pair's_order": {"agree": 20, "disagree": 1}}, "all methods": {"on_each_member's_sign": {"agree": 7, "disagree": 0}, "on_each_pair's_order": {"agree": 18, "disagree": 3}}, "rev-vdW-DF2 against r²SCAN+rVV10": {"on_each_member's_sign": {"agree": 7, "disagree": 0}, "on_each_pair's_order": {"agree": 20, "disagree": 1}, "mean_difference": -0.04, "mean_absolute_difference_as_percent_of_the_mean_size": 4.7, "mean_absolute_difference_in_changes_between_members_as_percent_of_their_mean_size": 11.4}, "HSE06-D3(BJ) against r²SCAN+rVV10": {"on_each_member's_sign": {"agree": 5, "disagree": 0}, "on_each_pair's_order": {"agree": 10, "disagree": 0}, "mean_difference": 0.014, "mean_absolute_difference_as_percent_of_the_mean_size": 3.8, "mean_absolute_difference_in_changes_between_members_as_percent_of_their_mean_size": 7.4}, "ωB97M-V against r²SCAN+rVV10": {"on_each_member's_sign": {"agree": 2, "disagree": 0}, "on_each_pair's_order": {"agree": 1, "disagree": 0}, "mean_difference": 0.0, "mean_absolute_difference_as_percent_of_the_mean_size": 3.6, "mean_absolute_difference_in_changes_between_members_as_percent_of_their_mean_size": 38.7}, "RPBE against r²SCAN+rVV10": {"on_each_member's_sign": {"agree": 7, "disagree": 0}, "on_each_pair's_order": {"agree": 19, "disagree": 2}, "mean_difference": 0.0, "mean_absolute_difference_as_percent_of_the_mean_size": 15.4, "mean_absolute_difference_in_changes_between_members_as_percent_of_their_mean_size": 39.2}}}, {"quantity": "the largest rise on the whole way from the reactants to the products, any desorption included, in eV", "methods_and_checks": ["Plane-wave PAW DFT on slabs in the DFT code, with no zero-point terms. A learned potential proposed the structures, r²SCAN+rVV10 converged them, and any other method is a single point on those. This sort of step hasn't been checked against measurements. Where 17 of our saddles' energies from the gas were set against experiments, mostly for small molecules on silicon and metals, r²SCAN+rVV10 was off by 0.38 eV on average (70% of their mean size), and too low in 16. On the same structures the error was 0.30 eV (55%) in rev-vdW-DF2, 0.28 eV (51%) in RPBE. RPBE has no dispersion term, so can put a state that dispersion binds, as it does a large adsorbed molecule, far too high. The methods' agreement is therefore also counted without it."], "members": [{"member": "bare Ge(100), with buckled dimers (p(2×2))", "r²SCAN+rVV10": 2.22, "HSE06-D3(BJ)": 2.31, "rev-vdW-DF2": 2.2, "RPBE": 2.36}, {"member": "bare TiN(100)", "note": "Its own record lists a doubt. The program warned of one of its states in rev-vdW-DF2 and RPBE.", "r²SCAN+rVV10": 1.77, "rev-vdW-DF2": 1.71, "RPBE": 1.56}, {"member": "bare amorphous InGaZnO₄", "note": "Its own record lists a doubt. It lies at whichever site of one amorphous patch its own search chose, so a difference from another member can be that of their sites.", "r²SCAN+rVV10": 0.92, "HSE06-D3(BJ)": 0.96, "rev-vdW-DF2": 1.01, "RPBE": 1.08}, {"member": "bare anatase TiO₂(101)", "note": "Its value was withheld."}, {"member": "bare cubic TaN(100), distorted", "note": "Its own record lists a doubt. The program warned of one of its states in rev-vdW-DF2 and RPBE.", "r²SCAN+rVV10": 1.4, "rev-vdW-DF2": 1.29, "RPBE": 1.12}, {"member": "bare monoclinic HfO₂(-111)", "r²SCAN+rVV10": 1.81, "HSE06-D3(BJ)": 1.84, "rev-vdW-DF2": 1.67, "RPBE": 1.6, "ωB97M-V": 1.75}, {"member": "bare monoclinic ZrO₂(-111)", "r²SCAN+rVV10": 1.5, "HSE06-D3(BJ)": 1.47, "rev-vdW-DF2": 1.5, "RPBE": 1.95, "ωB97M-V": 1.56}, {"member": "bare wurtzite ZnO(10-10)", "note": "Its own record lists a doubt.", "r²SCAN+rVV10": 0.15, "HSE06-D3(BJ)": 0.09, "rev-vdW-DF2": 0.11, "RPBE": 0.1}, {"member": "bare β-Si₃N₄(0001)", "note": "Other bonds changed too, so its value isn't this step's."}], "agreement": {"margin": 0.03, "all methods but RPBE": {"on_each_member's_sign": {"agree": 7, "disagree": 0}, "on_each_pair's_order": {"agree": 20, "disagree": 1}}, "all methods": {"on_each_member's_sign": {"agree": 7, "disagree": 0}, "on_each_pair's_order": {"agree": 18, "disagree": 3}}, "rev-vdW-DF2 against r²SCAN+rVV10": {"on_each_member's_sign": {"agree": 7, "disagree": 0}, "on_each_pair's_order": {"agree": 20, "disagree": 1}, "mean_difference": -0.04, "mean_absolute_difference_as_percent_of_the_mean_size": 4.7, "mean_absolute_difference_in_changes_between_members_as_percent_of_their_mean_size": 11.4}, "HSE06-D3(BJ) against r²SCAN+rVV10": {"on_each_member's_sign": {"agree": 5, "disagree": 0}, "on_each_pair's_order": {"agree": 10, "disagree": 0}, "mean_difference": 0.014, "mean_absolute_difference_as_percent_of_the_mean_size": 3.8, "mean_absolute_difference_in_changes_between_members_as_percent_of_their_mean_size": 7.4}, "ωB97M-V against r²SCAN+rVV10": {"on_each_member's_sign": {"agree": 2, "disagree": 0}, "on_each_pair's_order": {"agree": 1, "disagree": 0}, "mean_difference": 0.0, "mean_absolute_difference_as_percent_of_the_mean_size": 3.6, "mean_absolute_difference_in_changes_between_members_as_percent_of_their_mean_size": 38.7}, "RPBE against r²SCAN+rVV10": {"on_each_member's_sign": {"agree": 7, "disagree": 0}, "on_each_pair's_order": {"agree": 19, "disagree": 2}, "mean_difference": 0.0, "mean_absolute_difference_as_percent_of_the_mean_size": 15.4, "mean_absolute_difference_in_changes_between_members_as_percent_of_their_mean_size": 39.2}}}, {"quantity": "the reaction energy, in eV"}]}